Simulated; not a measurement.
{"formula": "CaAl2SiN4", "space_group": "Pmn2_1", "property": "Bader charges", "method": {"name": "r²SCAN, with Bader's analysis of the density", "program": "our DFT code", "known_error": "In our tests on over 100 crystals, our DFT code's and VASP's mean charges of an element differed by 0.01 e in the median, and by about 0.3 e at most, in perchlorates, where our DFT code's match a calculation with all the electrons."}, "notes": ["A Bader charge is not an oxidation state: in a salt it's usually smaller, and in an alloy it also counts how the atoms share the space.", "Our own script averages the atoms' charges, and gives any maximum of the density on a bond between two like atoms of a non-metal or metalloid to those atoms.", "The remaining notes are on the crystal's structure and ground state.", "The gap in r²SCAN is typically 20 to 30% too narrow, by our tests."], "values": {"mean_charges_e": {"Ca": 1.48, "Al": 2.47, "Si": 3.15, "N": -2.39}, "mean_basin_volumes_Å3": {"Ca": 11.6, "Al": 4.1, "Si": 3.3, "N": 17.1}}, "structure": {"cell": {"a": 6.695, "b": 5.359, "c": 5.097}, "sites": [["Ca", "2a", 0, 0.17, 0], ["Al", "4b", 0.2487, 0.3364, 0.4801], ["Si", "2a", 0, 0.8059, 0.4777], ["N", "2a", 0, 0.1369, 0.5259], ["N", "2a", 0, 0.7546, 0.1369], ["N", "4b", 0.2034, 0.656, 0.6167]], "relaxed_in": "r²SCAN", "starting_structure": "a calculated one from the Alexandria database"}, "ground_state": {"method": "r²SCAN", "program": "our DFT code", "energy_above_hull_meV_per_atom": 91, "magnetic_order": "none"}, "run_times": {"this_property": ["Our DFT code, r²SCAN single point with Bader charges (16 atoms, 200 k-points): 36 s on 4 vCPUs (AMD EPYC)."]}}